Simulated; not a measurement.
{"formula": "C4H10CdCl4F6N2", "space_group": "C2/c", "property": "lattice thermal conductivity", "of": {"temperature_K": 600}, "method": {"name": "the phonons' Boltzmann equation with three-phonon, four-phonon and isotope scattering, and wave-like tunnelling between branches, on forces from r²SCAN+rVV10", "program": "The DFT code, phono3py 4.13 and FourPhonon 1.3, with our own scripts for the force constants", "known_error": "In our tests near 300 K, some in PBEsol, crystals that were too anharmonic for this method or had imaginary modes came out at 0.3 to 4 times the measured value."}, "notes": ["An element's sites are numbered in the order in which the structure lists them.", "Wavevectors q are in the reciprocal axes of the conventional cell.", "The remaining notes are on the crystal's structure and ground state.", "The gap in r²SCAN+rVV10 is typically 20 to 30% too narrow, by our tests."], "caution": "Some of these results are doubtful; see the notes after them.", "values": {"conductivity_W_per_m_K": null}, "structure": {"cell": {"a": 24.535, "b": 7.187, "c": 7.309, "beta": 87.7}, "sites": [["N", "8f", 0.1491, 0.2249, 0.4721], ["H", "8f", 0.094, 0.2208, 0.7002], ["H", "8f", 0.103, 0.4422, 0.5934], ["H", "8f", 0.1506, 0.2569, 0.3338], ["H", "8f", 0.1519, 0.0807, 0.482], ["H", "8f", 0.1831, 0.2826, 0.5305], ["Cd", "4c", 0.25, 0.25, 0], ["C", "8f", 0.05, 0.2609, 0.4556], ["C", "8f", 0.0991, 0.2933, 0.5697], ["Cl", "8f", 0.1459, 0.2088, 0.0286], ["Cl", "8f", 0.2374, 0.442, 0.6951], ["F", "8f", 0.004, 0.2997, 0.5518], ["F", "8f", 0.0471, 0.0843, 0.3962], ["F", "8f", 0.0521, 0.3708, 0.3061]], "relaxed_in": "r²SCAN+rVV10", "starting_structure": "a measured one from the Crystallography Open Database"}, "ground_state": {"method": "r²SCAN+rVV10", "program": "dft", "energy_above_hull_meV_per_atom": 91, "magnetic_order": "none"}, "notes_on_the_results": {"notes": ["The conductivity isn't settled, since at 600 K the calculated widths of its phonons are on average 67.2% of their frequencies, counting none as over 100%, and we trust this perturbation theory only up to 8%. Without four-phonon scattering, whose calculated rates are unsure once they are so high, the mean width would be 19.7%. The fitted force constants give no imaginary phonon.", "Much of the heat would pass by tunnelling between modes, which this method overestimates in a crystal of weakly bound layers, chains or molecules. The solution itself came to 3.95 W/(m K), as a mean over directions. That and the figures below may be far off, and count as no values. In our tests, crystals that were too anharmonic mostly came out at 0.4 to 0.9 times their measured conductivities, but CuI at 4 times. The force constants were fitted to the forces in 70 randomly displaced supercells, with Born charges found by perturbation theory with r²SCAN.", "By direction, the solution came to 2.32 W/(m K) along a, 5.43 along b and 4.08 along c. The lowest isn't settled, since much of it is tunnelling between modes, which this method overestimates across weakly bound layers or chains.", "The heat capacity is 2.39 MJ/(m³ K). In displacements as large as classical thermal motion's, the cubic forces are 19% of the harmonic ones. The strongest bonds set that figure, which says little of a loosely held atom. Over all the modes, most of which carry little heat, the phonons' widths are on average 67.2% of their frequencies, and would be 19.7% without four-phonon scattering. Four-phonon collisions make 72% of the scattering of those that carry the heat.", "Half of the heat is carried by phonons below 156 cm⁻¹, and nine tenths below 273, in a spectrum that reaches 3212 and whose widest gap runs from 1640 to 3057. Half is carried by free paths of over 0.05 nm, in modes that hold 2.4% of the heat capacity. Half is carried by phonons that are faster than 1.1 km/s, and half by those that live longer than 0.06 ps. These medians follow whichever modes still carry the heat, so more scattering can raise them.", "By frequency, in steps of 200 cm⁻¹ from zero, the shares of the heat are 76, 15, 2, 0, 0 and 2%, with 4% above 1200. By branch, counted from the lowest at each wavevector, the first 6 carry 3, 7, 10, 5, 1 and 1%, and the other 156 together 73%.", "These are the 8 modes with the largest shares of the heat on this mesh of 90 wavevectors, each with its number of equivalent wavevectors, its frequency, speed and lifetime, and their joint share: branch 3 at q = (1/3, 0, 0), ×2, 13 cm⁻¹, 3.2 km/s, 0.35 ps, 5.9%; branch 2 at q = (2/3, 0, 0), ×2, 17 cm⁻¹, 1.9 km/s, 0.47 ps, 3.5%; branch 62 at q = (1/3, 0, 0), ×2, 272 cm⁻¹, 3.4 km/s, 0.07 ps, 2.4%; branch 48 at q = (2/3, 1/5, 0), ×4, 180 cm⁻¹, 1.8 km/s, 0.11 ps, 2.2%; branch 48 at q = (1/3, 1/5, 0), ×4, 180 cm⁻¹, 1.8 km/s, 0.11 ps, 2.2%; branch 2 at q = (1/3, 0, 0), ×2, 9 cm⁻¹, 2.2 km/s, 0.20 ps, 1.6%; branch 1 at q = (1/3, 1/5, 0), ×4, 14 cm⁻¹, 1.3 km/s, 0.09 ps, 1.2%; branch 48 at q = (1/3, 1/5, −1/3), ×4, 181 cm⁻¹, 1.5 km/s, 0.08 ps, 1.2%. The modes nearest Γ also stand for the longer waves that the mesh misses, so their shares, and those of the lowest frequencies, depend on the mesh. The four-phonon rates are sampled at random, so the lifetime and share of a mode that is scattered mostly that way can be far off.", "It would be 1% higher without four-phonon scattering, the same with one isotope of each element, and the same by relaxation times. Tunnelling between modes gives 100% of it, or 3.9 W/(m K), which is left out of the shares of the heat above. In grains of 100 nm, whose walls scatter every phonon, it is 3.95 W/(m K), or 100% as much. That includes 3.9 W/(m K) of tunnelling, which was calculated again with the walls' scattering added to the modes' widths. Of the heat in those grains, tunnelling aside, half is carried below 156 cm⁻¹ and nine tenths below 273, and the lowest three branches carry 20%. Tunnelling isn't calculated again for the mean values without four-phonon scattering and with one isotope of each element, but is held at 3.9 W/(m K).", "By the fitted force constants, the lowest optical mode at Γ is 19 cm⁻¹, with 85% of its kinetic energy on F (36% on F3 and 25% on F2) and 11% on C; and the lowest mode of the waves that double the cell, at the zone-boundary point q = (1, 0, 0), is 14 cm⁻¹, with 33% of its kinetic energy on Cl (19% on Cl1 and 14% on Cl2), 29% on Cd, 15% on F (10% on F3) and 11% on C. Under 40 cm⁻¹ the fit can be off by tens of cm⁻¹, and can hide a weak instability. A mode can be low because its atoms are heavy, so these shares needn't show which atom is held most loosely.", "At 600 K its phonons are strongly damped. Heat then also shifts their frequencies, which is left out, and can change the value by a third or more. The widths and the four-phonon share may be too high, and the conductivity too low, since the crystal has stiff bonds, with phonons up to 3212 cm⁻¹, and where such bonds swing, as in a molecular ion, this method can overstate four-phonon scattering. Hydrogen's zero-point motion is large, and its effect on the force constants is left out. In our test, r²SCAN gave LiH 1.5 times its measured conductivity, and NaH 3 times a pressed pellet's.", "In its harmonic spectrum, by frozen waves, a mode at Γ or on the zone's boundary is too soft, beside the calculation's noise, to be sure of its frequency or that it's real.", "The remaining notes are on the crystal's structure and ground state.", "Its volume ends 7% smaller than in the measured structure from which it began. The calculation leaves out thermal and zero-point expansion."]}, "run_times": {"this_property": ["Drawing of randomly displaced supercells: 13 s on 4 vCPUs (AMD EPYC).", "r²SCAN+rVV10 single point, 74 runs: from 7 s (162 atoms, 2 k-points) to 2.5 min (270 atoms, 6 k-points) on 16 vCPUs, summing to 42 min.", "r²SCAN DFPT permittivity and Born charges with their ground state (54 atoms, 25 k-points, further k-points of its own for the field's response): 24 s on 16 vCPUs (AMD EPYC).", "phono3py and FourPhonon, phonon Boltzmann transport with three-phonon scattering and randomly sampled four-phonon processes, after a fit of force constants to given forces (54 atoms, 90 three-phonon q-points): 32 min on 16 vCPUs (Intel Xeon).", "Together these used 20 vCPU-hours."]}}